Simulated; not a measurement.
{"defect": "interstitial H", "place": "5.8 Å into the Ge from interface 1, the (001) interface of Ge under Si", "stack": "Ge on Si(001)", "series": ["interstitial H in a stack of Ge on Si(001), by its depth at interface 1, the (001) interface of Ge under Si"], "model": "The clean cell has 240 atoms and is 12.2 × 12.2 Å in the plane. It repeats 17 Å of Ge and 16 Å of Si, with no vacuum. The cell is a coherent (001) superlattice of 17 Å of Ge and 16 Å of Si, with Si's r²SCAN lattice constant in the plane (a = 5.444 Å). The Ge is compressed by 4.1%. It was built from the ideal lattices, and r²SCAN relaxed its atoms and its period.", "method": "Plane-wave PAW DFT in our DFT code, with waves that fade out about a cutoff of 510 eV and end at 561, the one k-point (¼, ¼, ¼) and 0.01 eV of Gaussian smearing. The meta-GGA r²SCAN and the screened hybrid HSE06 each relaxed all the atoms, at a fixed lattice. The learned potential PET-MAD, which knows no charge, relaxed 64 starts near this site and proposed 26 forms. Rough neutral single points, and then the relaxed states' orbitals, suggested which charges could be stable with the Fermi level between about -0.3 and 1.1 eV on HSE06's scale below. No charge past ±4 was tried, nor past ±2 in a cell that differs from the clean one only by an O atom or an added H. r²SCAN relaxed the likeliest forms, and some that were built by rule, with the charge +1, 0 or −1. In each charge that it held, it also relaxed any new form among the lowest two that another learned potential found from those forms and 32 or more distortions. That search had two rounds, whose starts and forms are counted together, repeats included. The second had more and other distortions, and handed up to twice as many forms to r²SCAN. HSE06 relaxed the lowest of them and further starts, with the charge +1, 0 or −1. Each charge's lowest state was then solved again, in every functional, with a free spin and a search for lower electronic states. A charge counts only if it stays at the defect. Its periodic images are removed by this study's own solution of Komsa and Pasquarello's model, with a Gaussian charge and a fitted dipole between layers of calculated permittivity, lined up at the far atoms. As a check, HSE06 relaxed each state again in a cell of twice the area, without that search. A layer's band edges are calculated apart, in the same functional on a k-mesh, and lined up by the potential at its inner atoms. They are the bulk material's, and lack a thin layer's confinement, though a monolayer's are those of the lone sheet. A crystal's have r²SCAN's shift from spin–orbit coupling, which nothing else has, and a glass's lie in the tails of its bands. No energy has vibrations or temperature.", "known_errors": "Against 10 measured levels of dangling bonds at Si and SiC under SiO₂, HSE06 was 0.58 eV off on average (28% of the gap). That failed our check, as it did no better between like cases than predicting no change. On Si its +1/0 levels were on average 0.31 eV too low (28%), and its 0/−1 levels 0.13 eV too high (12%). On SiC those of a C adatom over a second-layer C, which may not be the measured centre, were 2.01 eV too high (62%). Against 46 measured levels of main-group defects in bulk crystals, placed in the middle of such stacks' channels, HSE06 gave a value for 43, and was 0.13 eV off on average (7% of the gap). That missed our marks, but beat predicting no change between like cases. Against 24 measured levels of transition metals placed likewise, HSE06 was 0.18 eV off on average (13% of the gap). That passed our check. Against 7 measured valence offsets of heterojunctions, HSE06 was 0.12 eV off on average (23% of their size). That missed our marks, but beat predicting no change between like cases. HSE06's isotropic hyperfine couplings were a median of 22% from 9 measured ones. That missed our marks, but beat predicting no change between like cases. This stack's HSE06 barrier for holes from Ge into Si, as a mean over its interfaces, is 0.19 eV (24%) over the median of 2 laboratories' measurements. A 4×4 k-mesh moved r²SCAN's formation energies of seven defects by up to 0.03 eV (about 1%) in a stack on Si that is 12 Å wide, and a Si vacancy's by 0.18 eV (about 5%) in one of 11 Å. The search for forms had one round unless the method says two, and it can miss a lower one, above all in a glass. After one round, a harder search put some charge over 0.1 eV lower in r²SCAN in 18 of 70 random defects, by 0.55 eV on average (19% of those formation energies) and up to 1.3. After two, a third round did so in 8 of 50 others, by 0.47 eV on average (23% of those formation energies) and up to 1.0. A state with fewer than two unpaired electrons had our DFT code's light search for lower electronic states, and its standard one lowered none of 180 such states. In 139 defects, VASP's r²SCAN levels on the same structures differed by 0.02 eV on average (0.8% of the first layer's HSE06 gap).", "notes": ["In a cell of twice the area, charge 0 didn't stay at the defect or gave no result, so it may be bound only by the small cell.", "In HSE06 the conduction band of Si reaches into the gap of Ge, to 0.16 eV, so a level or a Fermi level over that lies in that band.", "At a level outside the gap of Ge, one of the two charges would in time give its carrier to those bands. It stays at the defect here, since this thin cell's gap is wider or its own atoms hold it."], "conventions": "Edges, levels and orbitals count from each functional's own valence edge of Ge, where that layer comes nearest to the defect. A formation energy has the Fermi level there, and exchanges atoms with H₂ molecules. Atoms keep their numbers in the clean stack. The near atoms' places count from the defect's centre, with z across the layers. Each is at its periodic image nearest that, so a bond may cross the cell's edge. An IAO charge is an atom's charge in our DFT code's intrinsic atomic orbitals. A distortion includes any shift of whole layers against each other, which so small a cell can exaggerate.", "band_edges_eV": {"HSE06": {"Ge": {"valence": 0.0, "conduction": 0.45}, "Si": {"valence": -0.96, "conduction": 0.16}}, "HISS": {"Ge": {"valence": 0.0, "conduction": 0.66}, "Si": {"valence": -1.03, "conduction": 0.38}}, "TASK": {"Ge": {"valence": 0.0, "conduction": 0.56}, "Si": {"valence": -0.94, "conduction": 0.07}}, "r²SCAN": {"Ge": {"valence": 0.0, "conduction": 0.18}, "Si": {"valence": -0.9, "conduction": -0.15}}, "G₀W₀ from HSE06, in the bulk crystal, on HSE06's scale, with no like correction to the defect's levels": {"known_error": "G₀W₀'s edges aren't shown to be better than the hybrids'.", "Ge": {"valence": -0.54, "conduction": 0.08}, "Si": {"valence": -1.51, "conduction": -0.11}}}, "lowest held charges as the Fermi level rises through the gap of Ge": {"HSE06": ["−1"], "HISS": ["+1", "−1"], "TASK": ["−1"], "r²SCAN": ["−1"]}, "charge_transition_levels": [{"charges": "+1/0", "eV": {"HSE06": 0.24, "HISS": 0.45, "TASK": 0.18}, "against Ge": {"in the gap": ["HSE06", "HISS", "TASK"]}, "in_HSE06": {"both_charges_can_be_the_lowest": false, "from the edges of Ge, eV": {"over_valence": 0.24, "under_conduction": 0.2}, "from the edges of Si, eV": {"over_valence": 1.2, "under_conduction": -0.08}, "at the fixed atoms of charge 0": {"vertical_level_eV": 0.22, "relaxation_energy_eV": 0.02}}}, {"charges": "+1/−1", "eV": {"HSE06": 0.0, "HISS": 0.22, "TASK": -0.04, "r²SCAN": -0.18}, "against Ge": {"in the gap": ["HSE06", "HISS"], "under the valence edge": ["TASK", "r²SCAN"]}, "in_HSE06": {"both_charges_can_be_the_lowest": true, "mass_weighted_distortion_angstrom_root_u": 8.2, "note": "The two charges differ in their bonds, so the distortion and any relaxation energy include that rebonding, which may have a barrier.", "from the edges of Ge, eV": {"over_valence": 0.0, "under_conduction": 0.45}, "from the edges of Si, eV": {"over_valence": 0.96, "under_conduction": 0.17}, "eV in a cell of twice the area": 0.0}}, {"charges": "0/−1", "eV": {"HSE06": -0.25, "HISS": -0.01, "TASK": -0.26}, "against Ge": {"under the valence edge": ["HSE06", "HISS", "TASK"]}, "in_HSE06": {"both_charges_can_be_the_lowest": false, "note": "The two charges differ in their bonds, so the distortion and any relaxation energy include that rebonding, which may have a barrier.", "from the edges of Ge, eV": {"over_valence": -0.25, "under_conduction": 0.69}, "from the edges of Si, eV": {"over_valence": 0.71, "under_conduction": 0.41}}}], "U = E(q+1) + E(q−1) − 2E(q), in eV, by q": {"0": {"HSE06": -0.49, "HISS": -0.46, "TASK": -0.43}}, "charge_states": [{"charge": "+1", "formation_energy_eV": {"HSE06": 1.79, "HISS": 1.68, "r²SCAN": 1.92}, "in_HSE06": {"net_spin_moment_mu_B": 0, "atoms": [{"atom": "H241", "bonds_angstrom": {"Ge81": 1.635, "Ge77": 1.636}, "bond_angles_degrees": [179.3], "iao_charge": -0.1}, {"atom": "Ge77", "bonds_angstrom": {"H241": 1.636, "Ge66": 2.4, "Ge62": 2.401, "Ge87": 2.408}, "bond_angles_degrees": [96.8, 102.2, 102.6, 112.8, 118.7, 118.8], "iao_charge": 0.18, "iao_charge_in_the_clean_stack": 0.0}, {"atom": "Ge81", "bonds_angstrom": {"H241": 1.635, "Ge92": 2.4, "Ge96": 2.4, "Ge71": 2.408}, "bond_angles_degrees": [96.5, 102.3, 102.8, 112.7, 118.7, 118.8], "iao_charge": 0.18, "iao_charge_in_the_clean_stack": 0.0}], "new_bonds_angstrom": {"Ge77–H241": 1.64, "Ge81–H241": 1.63}, "broken_bonds_angstrom": {"Ge77–Ge81": 3.27}, "largest_move_of_a_host_atom_angstrom": {"within 5 Å": 0.43, "beyond": 0.07}, "included_correction_for_periodic_images_eV": 0.04, "near_atoms_angstrom": {"H241": [0.0, 0.01, 0.0], "Ge81": [-1.24, -0.41, 0.99], "Ge77": [1.25, 0.42, -0.97], "Ge71": [-2.81, -0.94, -0.76], "Ge87": [2.82, 0.94, 0.78], "Ge66": [1.58, -1.58, -2.26], "Ge62": [0.32, 2.21, -2.26], "Ge92": [-1.56, 1.58, 2.28], "Ge96": [-0.3, -2.21, 2.28], "Ge90": [-2.12, 3.36, 0.73], "Ge73": [2.14, -3.35, -0.72], "Ge72": [-0.29, 3.97, -0.71], "Ge86": [0.3, -3.97, 0.73], "Ge69": [-3.34, 0.94, -2.19], "Ge61": [-2.11, -2.76, -2.19], "Ge94": [3.35, -0.93, 2.21], "Ge97": [2.13, 2.76, 2.21]}}, "change of HSE06's formation energy in a cell of twice the area, eV": 0.0}, {"charge": "0", "formation_energy_eV": {"HSE06": 2.03, "HISS": 2.13}, "in_HSE06": {"net_spin_moment_mu_B": 1, "atoms": [{"atom": "H241", "bonds_angstrom": {"Ge77": 1.652, "Ge81": 1.659}, "bond_angles_degrees": [179.3], "iao_charge": -0.08}, {"atom": "Ge77", "bonds_angstrom": {"H241": 1.652, "Ge66": 2.386, "Ge62": 2.389, "Ge87": 2.405}, "bond_angles_degrees": [95.9, 102.6, 103.1, 113.6, 118.1, 118.5], "iao_charge": 0.09, "iao_charge_in_the_clean_stack": 0.0}, {"atom": "Ge81", "bonds_angstrom": {"H241": 1.659, "Ge92": 2.383, "Ge96": 2.388, "Ge71": 2.405}, "bond_angles_degrees": [95.0, 102.7, 103.1, 113.9, 118.2, 118.7], "iao_charge": 0.09, "iao_charge_in_the_clean_stack": 0.0}], "new_bonds_angstrom": {"Ge77–H241": 1.65, "Ge81–H241": 1.66}, "broken_bonds_angstrom": {"Ge77–Ge81": 3.31}, "largest_move_of_a_host_atom_angstrom": {"within 5 Å": 0.45, "beyond": 0.08}, "hirshfeld_spins": {"Ge81": 0.12, "Ge77": 0.11}, "hyperfine_couplings_MHz": [{"atom": "Ge77", "isotope": "Ge-73", "isotropic": -33.5, "principal_values": [-47.8, -26.4, -26.3]}, {"atom": "Ge81", "isotope": "Ge-73", "isotropic": -30.8, "principal_values": [-45.8, -23.3, -23.2]}, {"atom": "H241", "isotope": "H-1", "isotropic": -32.1, "principal_values": [-40.5, -40.3, -15.6]}, {"atom": "Ge109", "isotope": "Ge-73", "isotropic": -9.3, "principal_values": [-10.0, -9.2, -8.7]}], "included_correction_for_periodic_images_eV": 0.0, "near_atoms_angstrom": {"H241": [0.0, 0.0, 0.0], "Ge77": [1.25, 0.41, -1.0], "Ge81": [-1.24, -0.41, 1.02], "Ge71": [-2.8, -0.93, -0.74], "Ge87": [2.81, 0.94, 0.75], "Ge62": [0.33, 2.21, -2.27], "Ge96": [-0.32, -2.21, 2.28], "Ge66": [1.6, -1.58, -2.27], "Ge92": [-1.58, 1.58, 2.29], "Ge90": [-2.12, 3.36, 0.73], "Ge72": [-0.28, 3.96, -0.72], "Ge86": [0.3, -3.96, 0.73], "Ge73": [2.13, -3.35, -0.72], "Ge69": [-3.33, 0.93, -2.19], "Ge61": [-2.11, -2.74, -2.19], "Ge94": [3.34, -0.93, 2.2], "Ge97": [2.12, 2.75, 2.2]}}}, {"charge": "−1", "formation_energy_eV": {"HSE06": 1.78, "HISS": 2.11, "r²SCAN": 1.57}, "in_HSE06": {"net_spin_moment_mu_B": 0, "atoms": [{"atom": "H241", "bonds_angstrom": {"Ge97": 1.7}, "iao_charge": -0.19}], "new_bonds_angstrom": {"Ge97–H241": 1.7}, "largest_move_of_a_host_atom_angstrom": {"within 5 Å": 0.49, "beyond": 0.1}, "included_correction_for_periodic_images_eV": 0.02, "near_atoms_angstrom": {"Ge81": [-0.9, -0.29, 0.74], "Ge77": [0.94, 0.29, -0.72], "H241": [0.42, 2.17, 0.97], "Ge71": [-2.72, -0.91, -0.72], "Ge87": [2.82, 0.85, 0.69], "Ge62": [0.32, 2.14, -2.16], "Ge96": [-0.31, -2.12, 2.2], "Ge66": [1.52, -1.53, -2.21], "Ge92": [-1.53, 1.53, 2.21], "Ge97": [1.76, 2.62, 1.91], "Ge86": [0.32, -3.94, 0.74], "Ge73": [2.14, -3.34, -0.73], "Ge90": [-2.11, 3.36, 0.75], "Ge72": [-0.29, 3.99, -0.72], "Ge69": [-3.34, 0.92, -2.18], "Ge61": [-2.12, -2.74, -2.18], "Ge94": [3.38, -0.93, 2.22]}}, "change of HSE06's formation energy in a cell of twice the area, eV": 0.01}], "charges_tried_and_not_held": {"r²SCAN": {"0": "an electron lay in the stack's own empty states, wholly or in part"}}, "agreement_of_the_functionals": {"values_of_U_of_one_sign": "1 of 1", "formation_energies_of_one_sign": "3 of 3"}, "run_times": ["r²SCAN relaxation in our DFT code (240 atoms): 79 s on 16 vCPUs (AMD EPYC).", "search of the defect's forms with the learned potential PET-MAD, 2 runs (241 atoms): 236 to 268 s each on 16 vCPUs (AMD EPYC, Intel Xeon).", "r²SCAN single point with a search for lower states in our DFT code (240 atoms): 116 s on 32 vCPUs (AMD EPYC).", "r²SCAN rough single points on the proposed forms in our DFT code, 8 runs (241 atoms): 68 to 263 s each on 16 vCPUs (AMD EPYC, AMD EPYC 9755, Intel Xeon, Intel Xeon 6975P-C).", "r²SCAN relaxation in our DFT code, 13 runs (241 atoms): 11 to 30 s each on one H100.", "relaxations with a learned potential, and not DFT, 4 runs (241 atoms): 5 to 6 s each on one shared H100.", "r²SCAN single point with a search for lower states in our DFT code, 2 runs (241 atoms): 14 s each on one H100.", "HSE06 relaxation in our DFT code (240 atoms): 18 s on one H200.", "HSE06 single point with a search for lower states in our DFT code (240 atoms): 51 s on one H200.", "HSE06 relaxation in our DFT code, 8 runs (241 to 481 atoms): 17 to 139 s each on one H100.", "HSE06 single point with a search for lower states in our DFT code, 4 runs (241 atoms): 51 to 67 s each on one H100.", "HISS single point with a search for lower states in our DFT code, 3 runs (241 atoms): 67 to 85 s each on one H100.", "HISS single point with a search for lower states in our DFT code (240 atoms): 83 s on one H200.", "TASK single point with a search for lower states in our DFT code, 3 runs (241 atoms): 14 to 19 s each on one H100.", "TASK single point with a search for lower states in our DFT code (240 atoms): 118 s on 32 vCPUs (AMD EPYC)."]}